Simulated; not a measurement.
{"subject": "A step of wet etching: the Si–O bond of Si(OPO(OH)₂)(OSiH₃)₂–OSiH₃, attacked in water by HF₂⁻, with 3 further water molecules", "context": "The cluster is a free molecule that stands for one site of SiO₂, with no lattice to hold it. The etchant is met in buffered and dilute HF. Clusters and etchants are crossed systematically, so this needn't be a workable etch, and one step's rate isn't a film's etch rate.", "cluster_smiles": "O=P(O)(O)O[Si:1](O[SiH3])(O[SiH3])[O:2][SiH3]", "etchant_smiles": "[F-:3].F", "numbered_atoms": "1 is the centre, 2 leaves it, and 3 or an atom like it attacks. Protons on N, O, S and halogens are free to move, so the names are of the starting forms.", "total_charge": -1, "method": {"search": "A learned potential (OrbMol-v2), with a correction for the solvent that we fitted to DFT, searched at random for the complexes, intermediates and saddles, with protons passing directly or by way of the other molecules. It kept only paths on which the named etchant breaks the named bond, though a water may bind the centre too, and which leave the cluster's other bonds whole. So an attack by another of the molecules, on another bond or on a capping group may be faster. Most of that search ran on a quicker network that we taught to copy the potential, which then refined the lowest. All structures are closed shells, so no path by way of radicals, or of the solid's own electrons and holes, was searched.", "structures_and_vibrations": "B3LYP-D4 in PySCF, in a C-PCM continuum of water with SMD's radii (but at least 2 Å for metals), then converged the lowest candidates, followed each saddle downhill to both its ends by relaxations in short steps, and gave the vibrations, by differences of its forces. Its basis is def2-SVP on H to F, and def2-TZVP on heavier atoms without the main groups' f functions, with diffuse functions on N, chalcogens and halogens. Every structure, vibration and energy here is from DFT or beyond. ", "energies": "Final energies are single points by PySCF, in the def2-TZVPD basis with density fitting, in SMD's continuum of water at 25 °C, with SMD18's radii for Br and I and at least 2 Å for each metal. Elements past Kr have def2's scalar-relativistic core potentials, and there is no other relativity, no spin–orbit coupling and no counterpoise correction. The second continuum is C-PCM, with 1.2 times the van der Waals radii (1.32 Å for H, and at least 2.4 Å for metals) and no surface tensions. The values in a vacuum are on the same structures. There most ions with two or more negative charges don't bind their last electrons, which only the basis holds in. CCSD(T) is a composite estimate of its basis limit in a vacuum, with ωB97M-V's solvation energy added: Hartree–Fock in quadruple zeta, MP2's correlation extrapolated from triple and quadruple zeta (both by PySCF), and Psi4's DLPNO-CCSD(T) less its local MP2 in triple zeta, with its normal cut-offs, but for a tight one on pairs and looser ones on triples. The bases are jun-cc-pV(n+d)Z for H, B to F and Al to Cl, cc-pwCVnZ for the d block, and aug-cc-pwCVnZ less its highest diffuse shell for the heavier p block, with core potentials from Cu on. The d block's outer cores and the heavier p block's d shells are correlated, and other cores are frozen. On 14 small reactions of ours, the local approximation was 0.014 eV (0.6% of their mean size) from canonical CCSD(T) on average, and at most 0.04 eV (3%), and bound every complex a little too weakly.", "charges_and_bond_orders": "Charges, Wiberg's bond orders (both in intrinsic atomic orbitals) and frontier levels are ωB97M-V's in SMD. Atoms are numbered by their lines in that point's own structure, and angles are in degrees.", "free_energies": "A free energy adds to each method's energy the zero-point and thermal terms of a rigid rotor and harmonic oscillator, with Grimme's free-rotor entropy for soft modes, at 1 mol/L. Each state is the lowest arrangement that was found for it, with no symmetry number or entropy of conformers, so values are for one bond. Changes of conformer and of hydrogen bonds, the moves of protons away from an intermediate's centre or within the reactants' and products' complexes, and a metal's uptake of water are all taken to be fast.", "barriers_and_rates": "The barrier is the largest rise in free energy along the path, from the separate reactants, their complex, or any intermediate that is reached before that rise's top. B3LYP-D4, with estimated thermal terms, judges which minima off the path are so reached. But where such a minimum seemed deep enough to raise the barrier, and its way in lay within about 30 kJ/mol of that top, ωB97M-V at 25 °C settles it for all methods. Every method's barrier is along the path that is lowest by ωB97M-V, which needn't be its own lowest. Rates are Eyring's, with no tunnelling or recrossing. The continuum is that of pure water at 25 °C at every temperature, which is a rough stand-in for a hot or concentrated bath, and its own entropy is counted in the energy. Bringing molecules together costs a gas's entropy here, so a barrier from the separate reactants probably grows too fast with temperature, by roughly 15 kJ/mol in 100 K, and these rates give no reliable activation energy."}, "known_errors": "These calculations missed their check against measurements, in every method. On 31 measured rates of molecules in water, ωB97M-V's barriers are 13 kJ/mol (17%) off on average, which is over a hundredfold in rate. It orders 49 of 53 clearly different pairs of molecules' rates rightly, but its differences are about as far off as the measured ones are large. Against 19 etch rates of Si, Ge and their compounds, each taken as one site's barrier, it's 27 kJ/mol (30%) off, and orders only 16 of 21 clear pairs rightly, so it doesn't predict selectivities. Its 22 activation energies are 30 kJ/mol (51%) too low on average. No molecule tested an oxidation, fluoride's attack on Si, or any bond of Si or Ge but Si–O, and nothing tested HfO₂, ZrO₂, a low-k film or any III–V compound but AlN. For Si–O bonds, ωB97M-V's barriers are 13 kJ/mol (19%) too high on average for four methylsiloxanes with H₃O⁺ and OH⁻, but 30 (30%) too low against six etch rates of silica. In our own tests, three new searches in place of the one, with an earlier and less thorough way of following them up, moved 102 barriers by 4 kJ/mol (6%) on average, 13 of them by over 10, and by at most 26. Converging and vibrating the structures again in a triple-zeta basis on every atom moved 21 smaller cases' barriers by 1.2 kJ/mol (1.4%) on average, and by at most 4. The forces leave out the grid's response. Adding it, on a finer grid, moved 34 structures' free energies by 0.3 kJ/mol on average (0.4% of a typical barrier), and by at most 3.", "separate_reactants": {"about": "The zero of every level is the cluster alone at 1 mol/L, and the etchant together with its waters at 1 mol/L, each in the continuum. The etchant's waters are arranged as in a further search, for forms with fewer hydrogen bonds, whose softer vibrations lower the free energy. ", "cluster": {"centre": "Si6", "centre's_charge": 1.96, "centre's_neighbours": [{"atoms": "Si6–O11", "group": "O(Si), which leaves", "length_ang": 1.607, "bond_order": 0.76, "charge": -1.01, "hydrogen_bonds_accepted": 0}, {"atoms": "Si6–O5", "group": "O(P)", "length_ang": 1.663, "bond_order": 0.63, "charge": -0.97, "hydrogen_bonds_accepted": 0, "angle_from_the_leaving_atom": 109}, {"atoms": "Si6–O7", "group": "O(Si)", "length_ang": 1.601, "bond_order": 0.77, "charge": -1.01, "hydrogen_bonds_accepted": 0, "angle_from_the_leaving_atom": 110}, {"atoms": "Si6–O9", "group": "O(Si)", "length_ang": 1.608, "bond_order": 0.75, "charge": -1.01, "hydrogen_bonds_accepted": 0, "angle_from_the_leaving_atom": 112}], "highest_filled_eV": -11.178, "lowest_empty_eV": 0.63}, "etchant_with_its_waters": {"molecules": "HF₂⁻ + 3 H₂O", "highest_filled_eV": -11.33, "imaginary_modes_counted_as_real_per_cm": ["52i"]}}, "mechanism": "associative: the centre takes a new group, and the bond breaks afterwards", "lowest_path_found": [{"point": "the reactants' complex", "molecules": "Si₄H₁₁PO₇ + HF₂⁻ + 3 H₂O", "free_energy_at_25_C_kJ_per_mol": {"ωB97M-V": -6.0, "PBE0-D3(BJ)": -16.3, "r²SCAN-D4": -22.0, "LC-ωPBE-D3(BJ)": -4.0, "ωB97M-V in C-PCM": -13.4}, "energy_without_thermal_terms_by_ωB97M-V_kJ_per_mol": -85.4, "centre": "Si6", "centre's_charge": 1.94, "centre's_neighbours": [{"atoms": "Si6–O11", "group": "O(Si), which leaves", "length_ang": 1.606, "bond_order": 0.76, "charge": -1.01, "hydrogen_bonds_accepted": 0}, {"atoms": "Si6–O5", "group": "O(P)", "length_ang": 1.64, "bond_order": 0.68, "charge": -0.97, "hydrogen_bonds_accepted": 0, "angle_from_the_leaving_atom": 110}, {"atoms": "Si6–O7", "group": "O(Si)", "length_ang": 1.618, "bond_order": 0.73, "charge": -1.01, "hydrogen_bonds_accepted": 1, "angle_from_the_leaving_atom": 110}, {"atoms": "Si6–O9", "group": "O(Si)", "length_ang": 1.612, "bond_order": 0.75, "charge": -1.0, "hydrogen_bonds_accepted": 1, "angle_from_the_leaving_atom": 112}]}, {"point": "saddle 1", "what": "Between the two ends of its descents, Si6–F14 forms and H29 moves from F14 to O16.", "unstable_mode_per_cm": "139i", "that_mode_mostly_changes": ["Si6–F14"], "free_energy_at_25_C_kJ_per_mol": {"ωB97M-V": 21.1, "PBE0-D3(BJ)": 19.0, "r²SCAN-D4": 4.4, "LC-ωPBE-D3(BJ)": 28.1, "ωB97M-V in C-PCM": 16.8}, "energy_without_thermal_terms_by_ωB97M-V_kJ_per_mol": -65.4, "centre": "Si6", "centre's_charge": 1.9, "centre's_neighbours": [{"atoms": "Si6–O11", "group": "O(Si), which leaves", "length_ang": 1.623, "bond_order": 0.74, "charge": -1.01, "hydrogen_bonds_accepted": 0}, {"atoms": "Si6–O5", "group": "O(P)", "length_ang": 1.658, "bond_order": 0.66, "charge": -0.97, "hydrogen_bonds_accepted": 0, "angle_from_the_leaving_atom": 114}, {"atoms": "Si6–O7", "group": "O(Si)", "length_ang": 1.672, "bond_order": 0.64, "charge": -1.02, "hydrogen_bonds_accepted": 1, "angle_from_the_leaving_atom": 101}, {"atoms": "Si6–O9", "group": "O(Si)", "length_ang": 1.626, "bond_order": 0.73, "charge": -1.0, "hydrogen_bonds_accepted": 0, "angle_from_the_leaving_atom": 119}, {"atoms": "Si6–F14", "group": "F", "length_ang": 2.264, "bond_order": 0.18, "charge": -0.62, "hydrogen_bonds_accepted": 1, "angle_from_the_leaving_atom": 80}], "other_changing_bonds": [{"atoms": "F14–H29", "length_ang": 1.335, "bond_order": 0.25}, {"atoms": "O16–H29", "length_ang": 1.066, "bond_order": 0.58}]}, {"point": "intermediate 1", "what": "an adduct", "molecules": "Si₄H₁₁PO₇F⁻ + HF + 3 H₂O", "free_energy_at_25_C_kJ_per_mol": {"ωB97M-V": 3.5, "PBE0-D3(BJ)": 4.1, "r²SCAN-D4": -6.5, "LC-ωPBE-D3(BJ)": 10.6, "ωB97M-V in C-PCM": -4.8}, "energy_without_thermal_terms_by_ωB97M-V_kJ_per_mol": -89.7, "centre": "Si6", "centre's_charge": 1.89, "centre's_neighbours": [{"atoms": "Si6–O11", "group": "O(Si), which leaves", "length_ang": 1.666, "bond_order": 0.68, "charge": -1.0, "hydrogen_bonds_accepted": 1}, {"atoms": "Si6–O5", "group": "O(P)", "length_ang": 1.783, "bond_order": 0.51, "charge": -0.98, "hydrogen_bonds_accepted": 0, "angle_from_the_leaving_atom": 89}, {"atoms": "Si6–O7", "group": "O(Si)", "length_ang": 1.67, "bond_order": 0.67, "charge": -0.99, "hydrogen_bonds_accepted": 1, "angle_from_the_leaving_atom": 121}, {"atoms": "Si6–O9", "group": "O(Si)", "length_ang": 1.67, "bond_order": 0.67, "charge": -0.99, "hydrogen_bonds_accepted": 1, "angle_from_the_leaving_atom": 119}, {"atoms": "Si6–F14", "group": "F", "length_ang": 1.748, "bond_order": 0.46, "charge": -0.61, "hydrogen_bonds_accepted": 0, "angle_from_the_leaving_atom": 90}]}, {"point": "saddle 2", "what": "Between the two ends of its descents, H29 moves from F14 to O16 and H32 moves from O16 to O11.", "unstable_mode_per_cm": "366i", "that_mode_mostly_changes": ["O16–H32", "O11–H32"], "free_energy_at_25_C_kJ_per_mol": {"ωB97M-V": 18.6, "PBE0-D3(BJ)": 12.3, "r²SCAN-D4": -3.1, "LC-ωPBE-D3(BJ)": 20.6, "ωB97M-V in C-PCM": 14.8}, "energy_without_thermal_terms_by_ωB97M-V_kJ_per_mol": -68.8, "centre": "Si6", "centre's_charge": 1.91, "centre's_neighbours": [{"atoms": "Si6–O11", "group": "OH(Si), which leaves", "length_ang": 1.864, "bond_order": 0.42, "charge": -0.89, "hydrogen_bonds_accepted": 0}, {"atoms": "Si6–O5", "group": "O(P)", "length_ang": 1.678, "bond_order": 0.64, "charge": -0.97, "hydrogen_bonds_accepted": 0, "angle_from_the_leaving_atom": 86}, {"atoms": "Si6–O7", "group": "O(Si)", "length_ang": 1.65, "bond_order": 0.69, "charge": -1.0, "hydrogen_bonds_accepted": 0, "angle_from_the_leaving_atom": 86}, {"atoms": "Si6–O9", "group": "O(Si)", "length_ang": 1.654, "bond_order": 0.69, "charge": -1.0, "hydrogen_bonds_accepted": 1, "angle_from_the_leaving_atom": 90}, {"atoms": "Si6–F13", "group": "F", "length_ang": 1.691, "bond_order": 0.52, "charge": -0.62, "hydrogen_bonds_accepted": 0, "angle_from_the_leaving_atom": 178}], "other_changing_bonds": [{"atoms": "O11–H32", "length_ang": 1.155, "bond_order": 0.46}, {"atoms": "F14–H29", "length_ang": 1.45, "bond_order": 0.19}, {"atoms": "O16–H29", "length_ang": 1.029, "bond_order": 0.65}, {"atoms": "O16–H32", "length_ang": 1.267, "bond_order": 0.37}]}, {"point": "intermediate 2", "what": "an adduct", "molecules": "Si₄H₁₂PO₇F + F⁻ + 3 H₂O", "free_energy_at_25_C_kJ_per_mol": {"ωB97M-V": 15.6, "PBE0-D3(BJ)": 12.3, "r²SCAN-D4": -0.9, "LC-ωPBE-D3(BJ)": 19.3, "ωB97M-V in C-PCM": 13.8}, "energy_without_thermal_terms_by_ωB97M-V_kJ_per_mol": -74.0, "centre": "Si6", "centre's_charge": 1.93, "centre's_neighbours": [{"atoms": "Si6–O11", "group": "OH(Si), which leaves", "length_ang": 1.944, "bond_order": 0.36, "charge": -0.86, "hydrogen_bonds_accepted": 0}, {"atoms": "Si6–O5", "group": "O(P)", "length_ang": 1.668, "bond_order": 0.64, "charge": -0.97, "hydrogen_bonds_accepted": 0, "angle_from_the_leaving_atom": 87}, {"atoms": "Si6–O7", "group": "O(Si)", "length_ang": 1.646, "bond_order": 0.69, "charge": -1.0, "hydrogen_bonds_accepted": 0, "angle_from_the_leaving_atom": 84}, {"atoms": "Si6–O9", "group": "O(Si)", "length_ang": 1.635, "bond_order": 0.72, "charge": -1.01, "hydrogen_bonds_accepted": 0, "angle_from_the_leaving_atom": 89}, {"atoms": "Si6–F13", "group": "F", "length_ang": 1.68, "bond_order": 0.53, "charge": -0.62, "hydrogen_bonds_accepted": 0, "angle_from_the_leaving_atom": 177}]}, {"point": "saddle 3", "what": "Between the two ends of its descents, Si6–O11 breaks.", "unstable_mode_per_cm": "103i", "that_mode_mostly_changes": ["Si6–O11"], "free_energy_at_25_C_kJ_per_mol": {"ωB97M-V": 17.4, "PBE0-D3(BJ)": 16.6, "r²SCAN-D4": 3.6, "LC-ωPBE-D3(BJ)": 24.4, "ωB97M-V in C-PCM": 14.7}, "energy_without_thermal_terms_by_ωB97M-V_kJ_per_mol": -74.0, "centre": "Si6", "centre's_charge": 1.95, "centre's_neighbours": [{"atoms": "Si6–O11", "group": "OH(Si), which leaves", "length_ang": 2.205, "bond_order": 0.22, "charge": -0.87, "hydrogen_bonds_accepted": 0}, {"atoms": "Si6–O5", "group": "O(P)", "length_ang": 1.647, "bond_order": 0.67, "charge": -0.97, "hydrogen_bonds_accepted": 0, "angle_from_the_leaving_atom": 83}, {"atoms": "Si6–O7", "group": "O(Si)", "length_ang": 1.626, "bond_order": 0.71, "charge": -1.0, "hydrogen_bonds_accepted": 0, "angle_from_the_leaving_atom": 80}, {"atoms": "Si6–O9", "group": "O(Si)", "length_ang": 1.619, "bond_order": 0.75, "charge": -1.0, "hydrogen_bonds_accepted": 0, "angle_from_the_leaving_atom": 84}, {"atoms": "Si6–F13", "group": "F", "length_ang": 1.651, "bond_order": 0.57, "charge": -0.61, "hydrogen_bonds_accepted": 0, "angle_from_the_leaving_atom": 178}]}, {"point": "the products' complex", "molecules": "Si₃H₈PO₆F + SiH₄O + F⁻ + 3 H₂O", "free_energy_at_25_C_kJ_per_mol": {"ωB97M-V": -6.2, "PBE0-D3(BJ)": -9.1, "r²SCAN-D4": -21.1, "LC-ωPBE-D3(BJ)": 1.6, "ωB97M-V in C-PCM": -11.4}, "energy_without_thermal_terms_by_ωB97M-V_kJ_per_mol": -89.0, "centre": "Si6", "centre's_charge": 2.0, "centre's_neighbours": [{"atoms": "Si6–O11", "group": "OH(Si), which leaves", "length_ang": 3.193, "bond_order": 0, "charge": -0.91, "hydrogen_bonds_accepted": 0}, {"atoms": "Si6–O5", "group": "O(P)", "length_ang": 1.628, "bond_order": 0.69, "charge": -0.98, "hydrogen_bonds_accepted": 0}, {"atoms": "Si6–O7", "group": "O(Si)", "length_ang": 1.599, "bond_order": 0.76, "charge": -1.01, "hydrogen_bonds_accepted": 0}, {"atoms": "Si6–O9", "group": "O(Si)", "length_ang": 1.601, "bond_order": 0.77, "charge": -1.0, "hydrogen_bonds_accepted": 0}, {"atoms": "Si6–F13", "group": "F", "length_ang": 1.606, "bond_order": 0.63, "charge": -0.57, "hydrogen_bonds_accepted": 0}]}], "barrier": {"at_25_C_kJ_per_mol": {"ωB97M-V": 27.1, "PBE0-D3(BJ)": 35.3, "r²SCAN-D4": 26.5, "LC-ωPBE-D3(BJ)": 32.2, "ωB97M-V in C-PCM": 30.2}, "range_over_the_methods_kJ_per_mol": 8.8, "that_range_as_percent_of_ωB97M-V's_barrier": 32, "by_ωB97M-V_it_runs": "from the reactants' complex to saddle 1", "its_parts_by_ωB97M-V_kJ_per_mol": {"energy_in_a_vacuum": 22.9, "the_continuum": -2.9, "zero_point_energy": -0.4, "thermal_enthalpy": -4.8, "minus_T_times_entropy": 12.3}, "the_same_rise_by_the_structures'_B3LYP-D4_kJ_per_mol": 41.4}, "rates": [{"celsius": 25, "barrier_by_ωB97M-V_kJ_per_mol": 27.1, "log10_of_the_rate_per_second_with_1_mol_per_L_of_etchant": {"ωB97M-V": 8.0, "PBE0-D3(BJ)": 6.6, "r²SCAN-D4": 8.2, "LC-ωPBE-D3(BJ)": 7.2, "ωB97M-V in C-PCM": 7.5}, "log10_of_the_dilute_rate_constant_from_the_separate_reactants_by_ωB97M-V_L_per_mol_s": 9.1}, {"celsius": 80, "barrier_by_ωB97M-V_kJ_per_mol": 35.9, "log10_of_the_rate_per_second_with_1_mol_per_L_of_etchant": {"ωB97M-V": 7.6, "PBE0-D3(BJ)": 7.4, "r²SCAN-D4": 8.7, "LC-ωPBE-D3(BJ)": 6.5, "ωB97M-V in C-PCM": 8.2}}], "another_path": {"mechanism": "associative: the centre takes a new group, and the bond breaks afterwards", "points": ["the reactants' complex", "saddle 1", "intermediate 1", {"point": "saddle 4", "what": "Between the two ends of its descents, Si6–O11 breaks and H29 moves from O4 to O11.", "unstable_mode_per_cm": "715i", "that_mode_mostly_changes": ["O11–H29", "O4–H29"], "free_energy_at_25_C_kJ_per_mol": {"ωB97M-V": 18.7, "PBE0-D3(BJ)": 12.6, "r²SCAN-D4": 3.5, "LC-ωPBE-D3(BJ)": 22.4, "ωB97M-V in C-PCM": 7.9}, "energy_without_thermal_terms_by_ωB97M-V_kJ_per_mol": -57.6, "centre": "Si6", "centre's_charge": 1.91, "centre's_neighbours": [{"atoms": "Si6–O11", "group": "O(Si), which leaves", "length_ang": 1.868, "bond_order": 0.43, "charge": -0.92, "hydrogen_bonds_accepted": 1}, {"atoms": "Si6–O5", "group": "O(P)", "length_ang": 1.685, "bond_order": 0.63, "charge": -0.97, "hydrogen_bonds_accepted": 0, "angle_from_the_leaving_atom": 89}, {"atoms": "Si6–O7", "group": "O(Si)", "length_ang": 1.648, "bond_order": 0.7, "charge": -1.0, "hydrogen_bonds_accepted": 0, "angle_from_the_leaving_atom": 87}, {"atoms": "Si6–O9", "group": "O(Si)", "length_ang": 1.643, "bond_order": 0.71, "charge": -1.01, "hydrogen_bonds_accepted": 0, "angle_from_the_leaving_atom": 91}, {"atoms": "Si6–F14", "group": "F", "length_ang": 1.709, "bond_order": 0.49, "charge": -0.6, "hydrogen_bonds_accepted": 1, "angle_from_the_leaving_atom": 176}], "other_changing_bonds": [{"atoms": "O4–H29", "length_ang": 1.189, "bond_order": 0.43}, {"atoms": "O11–H29", "length_ang": 1.225, "bond_order": 0.39}]}, "the products' complex"], "barrier_at_25_C_kJ_per_mol": {"ωB97M-V": 27.1, "PBE0-D3(BJ)": 35.3, "r²SCAN-D4": 26.5, "LC-ωPBE-D3(BJ)": 32.2, "ωB97M-V in C-PCM": 30.2}}, "net_reaction": {"about": "That bond's reaction with the neutral reagent, between separate molecules in the continuum with no explicit water, each at 1 mol/L but for water, which is pure. Against eight measured equilibria, ωB97M-V's net reactions are 28 kJ/mol (109%) too favourable for the four in which HF replaces a borate's OH, and 6 (47%) off on average for the rest. Against the NBS tables (Wagman et al., J. Phys. Chem. Ref. Data 11, Suppl. 2, 1982), ωB97M-V in SMD hydrates a lone HF 14 kJ/mol (43%) too weakly, and a water 4 kJ/mol (16%) too strongly, which by itself makes the side with HF too high.", "smiles": "F + O=P(O)(O)O[Si](O[SiH3])(O[SiH3])O[SiH3] >> O=P(O)(O)O[Si](F)(O[SiH3])O[SiH3] + O[SiH3]", "free_energy_at_25_C_kJ_per_mol": {"ωB97M-V": -23.6, "PBE0-D3(BJ)": -21.7, "r²SCAN-D4": -27.0, "LC-ωPBE-D3(BJ)": -19.0, "CCSD(T)": -23.1, "ωB97M-V in C-PCM": -20.6}, "energy_without_thermal_terms_by_ωB97M-V_kJ_per_mol": -15.3}, "other_saddles_or_held_points": {"about": "These are the structures' own B3LYP-D4 energies, with no thermal terms, above the reactants' complex. None is on the paths above.", "list": [{"between": ["an adduct", "an adduct"], "is_a_saddle": true, "energy_kJ_per_mol": 25.2, "changing_bonds_ang": ["O–H 1.22", "O–H 1.19"]}, {"between": ["the products' complex", "an adduct"], "is_a_saddle": true, "energy_kJ_per_mol": 41.8, "changing_bonds_ang": ["Si–O 2.48"]}, {"between": ["intermediate 1", "an adduct"], "is_a_saddle": true, "energy_kJ_per_mol": 51.8, "changing_bonds_ang": ["O–H 1.20", "Si–F 2.32", "F–H 1.15"]}]}, "starts_in_the_search": 9489, "series": ["Si(OSiH₃)₂R–OSiH₃, in which what changes is the group R on the centre", "Si(OPO(OH)₂)(OSiH₃)₂–OSiH₃ with each etchant"], "structures_ang": {"the separate cluster": ["O 1.586 0.119 -1.741", "P 0.294 0.840 -2.313", "O -0.358 -0.110 -3.392", "O 0.498 2.179 -2.879", "O -0.641 0.775 -1.058", "Si -0.446 0.424 0.556", "O -1.804 0.864 1.280", "Si -3.263 0.453 1.939", "O -0.187 -1.156 0.706", "Si 0.298 -2.589 0.040", "O 0.787 1.284 1.123", "Si 2.431 1.414 1.262", "H -0.530 -1.027 -3.108", "H 2.381 0.144 -2.303", "H -3.384 1.135 3.246", "H -4.337 0.903 1.026", "H -3.325 -1.017 2.117", "H -0.095 -2.618 -1.389", "H 1.767 -2.717 0.167", "H -0.378 -3.677 0.780", "H 2.941 2.296 0.190", "H 2.716 2.009 2.587", "H 3.048 0.072 1.163"], "the reactants' complex": ["O -1.513 -3.028 0.724", "P -1.646 -1.560 0.629", "O -3.045 -1.129 0.086", "O -1.361 -0.870 1.998", "O -0.629 -0.910 -0.407", "Si 0.998 -0.748 -0.541", "O 1.586 -0.007 0.772", "Si 2.106 -0.334 2.316", "O 1.222 0.195 -1.830", "Si 2.387 0.951 -2.738", "O 1.688 -2.189 -0.709", "Si 1.585 -3.810 -1.011", "F -3.875 2.469 1.249", "F -3.436 1.214 -0.664", "O -1.476 1.628 2.319", "O 0.291 2.743 0.576", "O -1.142 2.162 -1.699", "H -3.180 -0.159 -0.213", "H -1.426 0.170 2.082", "H 1.800 -1.742 2.653", "H 3.566 -0.102 2.370", "H 1.410 0.589 3.237", "H 3.108 -0.061 -3.543", "H 3.331 1.650 -1.836", "H 1.693 1.916 -3.616", "H 0.394 -4.089 -1.845", "H 2.815 -4.206 -1.732", "H 1.496 -4.537 0.274", "H -1.989 1.792 -1.357", "H -0.825 2.069 1.709", "H -2.352 1.971 2.044", "H 0.972 2.050 0.581", "H -0.207 2.594 -0.267", "H -0.636 1.391 -2.001", "H -3.706 1.928 0.388"], "saddle 1": ["O -2.246 -1.907 0.171", "P -2.301 -0.471 0.660", "O -2.500 -0.480 2.248", "O -3.355 0.411 0.080", "O -0.874 0.192 0.426", "Si 0.618 -0.092 1.092", "O 0.202 -1.220 2.253", "Si 0.761 -2.729 2.618", "O 1.669 -0.969 0.215", "Si 2.708 -0.767 -1.055", "O 1.172 1.119 2.018", "Si 1.632 2.697 1.832", "F -0.881 -2.633 -1.628", "F 1.159 1.414 -0.510", "O -0.833 -0.609 -3.415", "O -0.381 1.704 -2.330", "O -2.635 2.524 -1.384", "H -1.723 -0.877 2.694", "H -1.477 -2.304 -0.827", "H 2.207 -2.687 2.947", "H 0.544 -3.665 1.488", "H -0.001 -3.199 3.798", "H 2.001 -0.510 -2.328", "H 3.714 0.284 -0.783", "H 3.416 -2.067 -1.175", "H 1.844 3.194 3.215", "H 2.911 2.826 1.100", "H 0.572 3.518 1.207", "H 0.294 1.576 -1.514", "H -0.132 -0.814 -4.053", "H -0.819 -1.353 -2.770", "H -0.553 0.790 -2.741", "H -1.268 2.049 -1.958", "H -2.516 3.282 -0.792", "H -2.931 1.773 -0.800"], "intermediate 1": ["O -2.505 -1.879 -1.708", "P -1.281 -1.946 -0.867", "O 0.019 -1.981 -1.782", "O -1.316 -3.284 -0.037", "O -1.081 -0.780 0.115", "Si 0.151 0.309 0.805", "O -0.118 -0.347 2.317", "Si 0.301 0.194 3.833", "O 1.340 -0.342 -0.171", "Si 2.964 0.005 -0.299", "O -0.724 1.618 0.259", "Si -0.616 3.241 0.600", "F 1.423 0.839 -3.267", "F 1.326 1.397 1.504", "O 0.030 -3.135 2.176", "O -0.801 1.544 -2.562", "O -2.723 -0.010 -3.627", "H 0.731 -1.436 -1.355", "H -0.018 -2.159 2.285", "H 1.760 0.085 4.061", "H -0.148 1.588 4.041", "H -0.402 -0.700 4.783", "H 3.197 1.412 -0.686", "H 3.655 -0.295 0.976", "H 3.479 -0.897 -1.354", "H -1.789 3.869 -0.052", "H 0.621 3.829 0.036", "H -0.678 3.482 2.059", "H -2.667 -0.748 -2.966", "H -0.747 -3.288 0.804", "H 0.975 -3.333 2.076", "H 0.504 1.109 -2.958", "H -0.910 1.455 -1.593", "H -1.512 0.982 -2.976", "H -2.439 -0.398 -4.469"], "saddle 2": ["O -2.314 2.878 -0.380", "P -2.243 1.412 -0.563", "O -3.423 0.704 0.190", "O -2.307 0.981 -2.071", "O -0.946 0.747 0.040", "Si 0.715 0.892 -0.152", "O 1.591 1.983 0.724", "Si 2.128 3.534 0.546", "O 1.447 -0.256 -1.091", "Si 2.586 -1.435 -0.868", "O 0.867 -0.218 1.337", "Si 1.596 0.219 2.788", "F 0.550 1.950 -1.461", "F -1.531 -2.713 -0.850", "O -3.870 -1.760 -0.361", "O -0.525 -2.200 1.356", "O -0.872 -1.040 -2.696", "H -3.592 -0.282 -0.042", "H -1.751 0.154 -2.341", "H 0.989 4.464 0.363", "H 3.050 3.639 -0.609", "H 2.852 3.874 1.791", "H 3.643 -0.959 0.054", "H 1.971 -2.667 -0.325", "H 3.172 -1.724 -2.197", "H 0.926 1.382 3.406", "H 3.041 0.462 2.608", "H 1.404 -0.969 3.655", "H -0.920 -2.417 0.431", "H -4.403 -1.832 -1.167", "H -2.987 -2.176 -0.584", "H 0.208 -1.166 1.334", "H 0.019 -2.963 1.608", "H -1.104 -1.729 -2.008", "H 0.035 -0.768 -2.465"], "intermediate 2": ["O -2.141 2.731 -0.560", "P -2.054 1.268 -0.761", "O -2.736 0.485 0.406", "O -2.707 0.820 -2.118", "O -0.575 0.734 -0.863", "Si 0.901 1.091 -0.173", "O 1.012 2.107 1.117", "Si 1.330 3.704 1.397", "O 2.142 0.141 -0.653", "Si 3.188 -0.984 -0.055", "O 0.468 -0.231 1.185", "Si 0.309 0.099 2.827", "F 1.239 2.295 -1.296", "F -2.949 -1.935 0.200", "O 0.155 -2.240 -2.383", "O -0.406 -2.387 0.328", "O -2.609 -1.733 -2.422", "H -2.828 -0.559 0.321", "H -2.672 -0.191 -2.305", "H 0.337 4.564 0.714", "H 2.694 4.049 0.933", "H 1.237 3.901 2.861", "H 3.627 -0.605 1.310", "H 2.558 -2.324 -0.017", "H 4.358 -1.017 -0.962", "H -0.743 1.103 3.082", "H 1.605 0.520 3.396", "H -0.096 -1.197 3.422", "H -1.399 -2.285 0.315", "H 0.558 -2.978 -2.867", "H 0.711 -1.470 -2.583", "H 0.090 -1.166 0.823", "H -0.145 -2.417 -0.621", "H -1.654 -1.947 -2.522", "H -2.805 -1.945 -1.474"], "saddle 3": ["O -2.115 2.761 -0.135", "P -2.093 1.309 -0.417", "O -2.607 0.465 0.786", "O -2.926 0.938 -1.693", "O -0.640 0.770 -0.751", "Si 0.907 1.201 -0.387", "O 1.185 2.070 0.959", "Si 1.541 3.616 1.424", "O 2.049 0.224 -0.989", "Si 3.114 -0.946 -0.506", "O 0.697 -0.378 1.139", "Si 0.728 -0.074 2.777", "F 1.055 2.422 -1.489", "F -2.973 -1.908 0.499", "O -0.224 -2.132 -2.511", "O -0.428 -2.501 0.257", "O -2.944 -1.588 -2.132", "H -2.765 -0.578 0.659", "H -2.946 -0.066 -1.928", "H 0.484 4.546 0.967", "H 2.848 4.023 0.856", "H 1.610 3.612 2.901", "H 2.451 -2.266 -0.428", "H 4.172 -0.993 -1.542", "H 3.716 -0.596 0.800", "H 0.431 -1.361 3.454", "H -0.293 0.922 3.169", "H 2.074 0.392 3.174", "H -1.401 -2.352 0.383", "H 0.085 -2.837 -3.101", "H 0.308 -1.354 -2.742", "H 0.240 -1.234 0.806", "H -0.296 -2.447 -0.715", "H -2.016 -1.814 -2.364", "H -3.028 -1.847 -1.179"], "the products' complex": ["O -1.767 2.948 0.165", "P -1.981 1.531 -0.196", "O -2.693 0.704 0.902", "O -2.759 1.381 -1.551", "O -0.603 0.759 -0.449", "Si 0.910 1.187 -0.872", "O 1.664 1.991 0.286", "Si 1.911 3.364 1.176", "O 1.718 -0.099 -1.378", "Si 2.995 -1.102 -1.015", "O 1.144 -0.999 1.444", "Si 0.877 -0.153 2.830", "F 0.753 2.166 -2.136", "F -3.137 -1.612 0.462", "O -0.467 -2.087 -2.413", "O -0.718 -2.560 0.302", "O -3.046 -1.094 -2.171", "H -2.899 -0.336 0.714", "H -2.890 0.407 -1.864", "H 1.711 4.547 0.309", "H 3.301 3.321 1.680", "H 0.957 3.390 2.305", "H 2.487 -2.452 -0.703", "H 3.830 -1.164 -2.238", "H 3.789 -0.542 0.098", "H -0.243 0.810 2.695", "H 2.127 0.586 3.124", "H 0.569 -1.062 3.967", "H -1.659 -2.254 0.418", "H -0.474 -2.324 -1.455", "H 0.191 -1.376 -2.476", "H 0.423 -1.566 1.061", "H -0.694 -3.477 0.614", "H -2.138 -1.420 -2.388", "H -3.189 -1.413 -1.248"], "saddle 4": ["O 0.100 -2.943 1.145", "P -0.584 -1.826 0.443", "O -1.089 -2.191 -0.997", "O -1.838 -1.248 1.167", "O 0.391 -0.599 0.289", "Si 0.236 1.044 -0.048", "O 0.867 2.195 0.948", "Si 2.274 3.047 1.087", "O -0.661 1.444 -1.365", "Si -2.253 1.691 -1.721", "O -1.282 1.076 1.042", "Si -1.640 2.231 2.196", "F -4.196 -2.005 0.871", "F 1.677 0.967 -0.963", "O 2.824 -2.952 0.745", "O 0.744 -2.811 -2.679", "O 2.832 -1.499 -1.608", "H -0.366 -2.461 -1.676", "H -3.266 -1.724 0.972", "H 2.533 3.842 -0.137", "H 3.415 2.135 1.340", "H 2.104 3.958 2.241", "H -2.323 1.991 -3.171", "H -2.797 2.841 -0.959", "H -3.056 0.482 -1.431", "H -3.022 1.925 2.639", "H -0.732 2.146 3.361", "H -1.600 3.582 1.599", "H -1.705 -0.066 1.176", "H 3.117 -3.865 0.606", "H 1.854 -3.016 0.919", "H 0.548 -2.447 -3.556", "H 1.547 -2.312 -2.354", "H 2.459 -0.630 -1.362", "H 2.887 -2.000 -0.758"]}, "run_times": ["search by a learned potential (OrbMol-v2) plus a model of solvation (35 atoms): 1,255 s on 32 vCPUs (Intel Xeon).", "convergence of saddles, with the descents to their ends, by B3LYP-D4 in C-PCM water, in PySCF, 7 runs (35 atoms): 1,232 to 1,847 s each on 16 vCPUs (AMD EPYC).", "relaxation of the lowest candidates by B3LYP-D4 in C-PCM water, in PySCF, 5 runs (35 atoms): 662 to 1,111 s each on 16 vCPUs (AMD EPYC, Intel Xeon).", "vibrations by B3LYP-D4 in C-PCM water, in PySCF, 18 runs (35 atoms): 715 to 1,045 s each on 32 vCPUs (AMD EPYC, Intel Xeon).", "def2-TZVPD single points in PySCF, in four functionals in SMD water, and in ωB97M-V also in C-PCM and a vacuum, 12 runs (35 atoms): 676 to 1,110 s each on 16 vCPUs (AMD EPYC, Intel Xeon).", "search by a learned potential (OrbMol-v2) plus a model of solvation, 4 runs (12 to 23 atoms): 138 to 487 s each on 16 vCPUs (AMD EPYC).", "relaxation of the lowest candidates by B3LYP-D4 in C-PCM water, in PySCF, 2 runs (19 to 23 atoms): 430 to 603 s each on 8 vCPUs (AMD EPYC).", "vibrations by B3LYP-D4 in C-PCM water, in PySCF, 2 runs (19 to 23 atoms): 484 to 815 s each on 16 vCPUs (AMD EPYC).", "relaxation of the lowest candidates by B3LYP-D4 in C-PCM water, in PySCF, 6 runs (2 to 12 atoms): 12 to 130 s each on 4 vCPUs (AMD EPYC, Intel Xeon).", "vibrations by B3LYP-D4 in C-PCM water, in PySCF, 5 runs (2 to 12 atoms): 7 to 189 s each on 4 vCPUs (AMD EPYC, Intel Xeon).", "def2-TZVPD single points in PySCF, in four functionals in SMD water, and in ωB97M-V also in C-PCM and a vacuum, 6 runs (2 to 23 atoms): 11 to 795 s each on 4 vCPUs (AMD EPYC, Intel Xeon).", "search by a learned potential (OrbMol-v2) plus a model of solvation, 2 runs (2 to 6 atoms): 11 to 18 s each on 4 vCPUs (AMD EPYC)."]}